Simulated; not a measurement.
{"formula": "La3Ga5SnO14", "space_group": "P321", "property": "vacancy", "of": {"defect": "Sn vacancy", "charge": 0}, "method": {"name": "r²SCAN supercell, relaxed in a fixed cell", "program": "our DFT code", "known_error": "In 25 pure metals the vacancy's energy was 0.3 eV from the measured one on average and up to 1.1 eV off, and five vacancies other than O's in compounds with a gap were 0.2 to 1.1 eV too low; no alloy or metallic compound was checked, and of magnetic compounds only two oxides, whose O vacancies were 0.3 and 0.9 eV too high."}, "notes": ["It is in a supercell of 138 atoms that repeats every 10.3 Å.", "In the compound the chemical potential of Sn is at most its element's, and wherever it is lower, the vacancy costs less by as much.", "Only the neutral defect was calculated, though in a crystal with a gap a charged one may cost less.", "The values leave out spin–orbit coupling.", "The remaining notes are on the crystal's structure and ground state.", "The gap in r²SCAN is typically 20 to 30% too narrow, by our tests."], "caution": "Some of these results are doubtful; see the notes after them.", "values": {"formation_energy_with_its_atom_put_in_its_element_eV": 10.23, "element_as": "grey Sn (space group Fd-3m)", "change_of_net_moment_muB": 0.0, "is_lower_by_another_search": true}, "structure": {"cell": {"a": 8.281, "c": 5.167}, "sites": [["La", "3e", 0.4279, 0, 0], ["Ga", "2d", "1/3", "2/3", 0.4697], ["Ga", "3f", 0.7558, 0, 0.5], ["Sn", "1a", 0, 0, 0], ["O", "2d", "1/3", "2/3", 0.8191], ["O", "6g", 0.0828, 0.2266, 0.7585], ["O", "6g", 0.147, 0.6886, 0.3049]], "relaxed_in": "r²SCAN", "starting_structure": "a measured one from the Crystallography Open Database"}, "ground_state": {"method": "r²SCAN", "program": "our DFT code", "energy_above_hull_meV_per_atom": 0, "magnetic_order": "none"}, "notes_on_the_results": {"notes": ["Those differ slightly, which adds to the error of any difference between the runs, and can by itself fail a check.", "With no atom moved, it would take 14.80 eV in a run without spin, and perhaps far less with spin.", "Relaxing moves the nearest atoms: 6 O by between 1.37 Å inwards and 0.41 Å outwards. That counts only the distance from the site, and the whole move is up to 1.96 Å. The distances that shorten by 0.4 Å or more, to under 3.6 Å, are 4 Ga–O from 2.75 to 2.05 Å, 2 O–O from 2.85 to 1.45 Å, 1 Ga–O from 2.75 to 2.26 Å, 1 La–O from 5.09 to 3.30 Å, 1 La–O from 3.82 to 3.39 Å, 1 La–O from 4.31 to 3.51 Å and 11 more, which may include new bonds. One further O atom moves by 0.7 Å.", "The crystal's gap in r²SCAN is 4.12 eV, and the vacancy leaves 4.0 electrons in it, about 0.5 eV above the valence band. Further filled levels lie up to about 0.2 eV above the valence band.", "A learned potential (PET-OMat) gave DFT its first guess. It also pushed the atoms around this vacancy to look for other minima, and the lowest that it reached in that way led DFT to a higher form. Six further starting structures for DFT had a new bond or two between the vacancy's anions, or one anion moved into the empty site. One of the second kind gave the lowest form. Also relaxed: the same site from a starting structure with bonded anions, 0.04 eV higher (its largest move is O's 0.95 Å, its shortest new contact is O–O at 1.22 Å and its highest filled level lies about 0.4 eV above the valence band); the same site from a starting structure with bonded anions, 0.16 eV higher (its largest move is O's 1.09 Å, its shortest new contact is O–O at 1.21 Å and its highest filled level lies about 0.4 eV above the valence band); the same site from a starting structure with bonded anions, 0.55 eV higher (its largest move is O's 1.63 Å, its shortest new contact is O–O at 1.47 Å and its highest filled level lies about 1.2 eV above the valence band); the same site from a pushed guess, 0.67 eV higher; the same site from its first guess, 1.46 eV higher; the same site from a starting structure with bonded anions, 1.62 eV higher.", "Our separate study of its charges, by VASP in the same functional, gave the neutral vacancy 9.74 eV against its element. So a lower form may have been missed here, though that study's supercell and single k-point may account for a few tenths of an eV."]}, "run_times": {"this_property": ["The learned potential PET-OMat, relaxations of a supercell with a vacancy (137 atoms, 1 defect position): 2.7 min on 16 vCPUs (AMD EPYC).", "Our DFT code, r²SCAN relaxation in a fixed cell, 16 runs (2×2×2 k-mesh): from 55 s (137 atoms, 8 steps) to 10 min (137 atoms, spin-polarised, 15 steps) on 16 vCPUs (AMD EPYC), summing to 60 min.", "Our DFT code, r²SCAN single point, 29 runs: from 33 s (137 atoms, 2×2×2 k-mesh) to 5.0 min (137 atoms, 2×2×2 k-mesh, spin-polarised) on 16 vCPUs (AMD EPYC), summing to 57 min.", "Our DFT code, r²SCAN single point, 2 runs (23 atoms): 21 s (48 k-points) and 26 s (72 k-points) on 4 vCPUs (AMD EPYC).", "Our DFT code, r²SCAN single point, 2 runs (137 atoms, 2×2×2 k-mesh, spin-polarised): 14 to 15 min each on 16 vCPUs (AMD EPYC).", "Together these used 40 vCPU-hours.", "Its runs, timed or not, include those on the perfect crystal, but not any shared ones behind its element's energy."]}}